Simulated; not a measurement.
{"material": "amorphous SiO₂/largely crystalline HfO₂ with an oxide layer of Cs, at 3.6×10¹⁴ cations/cm²", "family": "thinner and thicker dipole layers between amorphous silica and largely crystalline hafnia", "design": {"dopant": "Cs", "codopant": null, "share": 50, "cations": 4}, "added_cations_1e14_per_cm2": {"Cs": 3.63}, "method": "Learned potentials made this structure. NEP89 quenched the two films, and PET-MAD relaxed them, and then, with every mass set to 25 u, melted the middle of the stack at 5000 K, held it at 3200 K for 4.5 ps, cooled it to 1400 K in 9 ps and then to 100 K, and relaxed it. r²SCAN at 500 eV (PAW, Γ point, dipole correction) then relaxed it for up to 12 steps, towards 0.12 eV/Å. Atoms tagged 0 stayed where the potentials put them, and those tagged 2 moved as one body. The undoped stacks' and crystalline oxides' values were calculated beforehand in the DFT code, with the same PAW files. A threshold shift is the vacuum step of a blank, which is the same stack with a layer of HfO₂, less this stack's. The blank's layer has as many cations as this one. What HSE06 adds to the blank is taken from a blank with eight. No cell was tested for whether bonds still join the silica to the hafnia.", "check_against_measurements": "At this dose the method failed its check. With La, Al and Y, mean shifts from the blank were 0.165 V off, where predicting no shift gives 0.166, though the three came out in the measured order. From the stack with no layer, which wasn't the check's zero, they were 0.05 V off. The measured values were interpolated or scaled from other doses, and the other elements and quantities are unchecked at this one. No measured shift was compared for Cs.", "limits": "There is no silicon channel, gate metal or fixed charge, and the layer was put at the interface by hand. The potentials have no explicit long-range electrostatics. PET-MAD's energies favour large dipoles more than r²SCAN's do, so it probably exaggerates differences between layers. The slab's free faces can set its gap. The melt's height is fixed by an assumed volume for each oxide, which the added thickness mostly repeats.", "note": "This is one small glass. Its step scatters from glass to glass by 0.6 to 1.2 V, depending on the layer, so only the mean of many is a prediction. A state's shares are as the DFT code divides it among the atoms, and another division would give other shares.", "zero_of_the_shifts": "The blank only adds HfO₂ to HfO₂, which should shift nothing, yet its vacuum step lies 0.21 ± 0.05 V from that of the stack with no layer, for an unknown cause. So the zero of these shifts is unsure by about that much, and those from the blank were mostly more negative than the measured ones.", "threshold_shift_of_all_cells_V": {"mean": -1.535, "standard_error": 0.116, "cells": 126, "mean_from_the_stack_with_no_layer": -1.317}, "r2SCAN": {"vacuum_step_hafnia_less_silica_eV": -1.788, "slab_gap_eV": 3.873, "highest_filled_state_shares": {"O": 0.96, "Si": 0.04, "Hf": 0.0, "Cs": 0.0}, "lowest_empty_state_shares": {"O": 0.44, "Si": 0.0, "Hf": 0.43, "Cs": 0.13}, "threshold_shift_V": 1.027, "largest_force_left_eV_per_angstrom": 0.102, "dopants": {"Cs": {"effective_coordination_number": 6.48, "oxygen_bond_angstrom": 3.204, "share_of_its_oxygens_on_Si": 0.6, "share_of_its_oxygens_on_Hf": 0.48}}, "Si_O_Si_bridges": 48, "oxygens_on_one_Si": 2, "O_O_bonds": 0}, "structure_from_the_learned_potentials": {"cell_angstrom": [10.5, 10.5, 29.0], "elements": "O Si O O O Si Si Si Si O O Si O O Si O O Si O O O Si O O O O O Si Si Si O O O O O Si O Si O Si O O O Si Si O O O Si Si O O Si O Si O O O O O O Si O O Si O O O O O O Si Hf O O Hf O Hf O Hf O O Hf O Hf O O O O O Hf Hf Hf O O Hf O O O Hf O Hf O Hf O O O O Hf Hf Hf Hf O Hf O O O Hf O O O O O Hf O Hf O O O O Hf O O O O Hf O O O O O Hf O O Cs O Cs O Cs Cs", "tags": "000101101000011110101101111000110100010111000001100111101000011001010111222211211122221111112221221122221111221112222112212122111112211121222211111111", "positions_angstrom": [[9.705, 2.914, 5.495], [5.353, 4.503, 6.906], [2.316, 9.972, 6.02], [6.146, 3.615, 10.67], [0.91, 6.389, 7.836], [9.945, 6.96, 11.835], [4.747, 9.646, 11.949], [0.956, 6.766, 6.236], [1.712, 9.235, 12.09], [6.154, 0.969, 8.102], [7.594, 1.298, 5.933], [10.492, 2.656, 8.646], [0.578, 3.699, 7.55], [7.717, 8.784, 10.307], [4.765, 3.572, 9.825], [1.965, 6.323, 10.66], [4.334, 0.024, 13.327], [9.18, 1.547, 6.272], [5.14, 10.355, 10.518], [6.654, 5.392, 6.527], [10.181, 5.459, 12.382], [3.445, 9.618, 14.432], [1.204, 1.643, 9.023], [0.651, 0.064, 12.565], [6.196, 8.967, 12.41], [9.916, 0.381, 10.277], [8.381, 4.178, 11.503], [7.882, 5.614, 7.532], [3.874, 9.891, 6.557], [2.011, 6.292, 9.021], [8.62, 7.761, 12.548], [7.032, 6.213, 10.522], [5.508, 2.968, 6.389], [3.807, 4.229, 11.015], [10.183, 0.298, 5.922], [0.75, 9.684, 6.485], [4.953, 0.424, 5.854], [8.038, 7.292, 9.78], [9.308, 1.839, 7.87], [2.258, 4.638, 10.72], [1.782, 9.814, 10.489], [1.287, 3.813, 11.679], [0.666, 5.363, 5.413], [6.073, 1.426, 6.536], [3.725, 6.947, 6.719], [9.153, 5.271, 6.688], [5.13, 4.514, 8.527], [2.226, 4.614, 9.105], [10.032, 3.841, 11.55], [10.303, 4.247, 6.229], [4.221, 5.457, 6.261], [10.049, 3.521, 9.914], [0.83, 0.109, 9.467], [8.453, 10.45, 12.355], [7.384, 4.592, 10.342], [3.804, 10.355, 8.121], [9.848, 2.313, 12.294], [2.442, 7.147, 5.783], [4.506, 8.368, 6.482], [0.769, 9.697, 8.119], [0.193, 8.203, 6.02], [7.761, 9.039, 11.926], [3.446, 8.714, 11.796], [7.91, 7.113, 8.183], [4.909, 0.551, 9.07], [0.654, 7.971, 12.109], [7.689, 4.542, 8.753], [4.327, 2.063, 9.479], [3.37, 6.848, 8.315], [3.031, 10.378, 15.782], [9.553, 6.907, 10.244], [9.85, 0.73, 11.875], [0.94, 6.606, 23.148], [0.931, 2.604, 21.58], [0.939, 5.129, 21.764], [4.438, 1.352, 23.16], [0.952, 0.989, 17.793], [2.764, 10.498, 17.858], [2.689, 5.455, 23.58], [1.021, 2.268, 19.466], [4.387, 8.298, 14.752], [8.294, 8.945, 17.76], [6.187, 4.015, 22.054], [6.19, 0.204, 23.587], [0.936, 1.349, 23.16], [7.936, 10.382, 21.766], [6.156, 1.333, 19.429], [2.559, 3.781, 19.895], [2.708, 9.137, 19.871], [9.772, 1.124, 19.86], [6.341, 4.996, 18.144], [4.477, 2.41, 19.339], [7.938, 6.605, 23.151], [4.434, 7.853, 21.573], [0.938, 10.384, 21.759], [9.654, 4.711, 18.254], [2.686, 2.646, 23.535], [7.933, 2.605, 21.575], [8.455, 1.146, 17.728], [9.773, 10.31, 18.301], [6.19, 7.895, 23.528], [7.937, 1.354, 23.158], [4.439, 10.38, 21.772], [2.688, 4.013, 22.058], [9.697, 3.748, 19.905], [2.722, 1.231, 19.658], [7.921, 3.704, 17.762], [8.267, 6.137, 18.532], [6.187, 9.267, 22.056], [9.687, 9.27, 22.045], [4.343, 7.182, 16.35], [2.502, 4.99, 18.195], [6.182, 9.073, 19.95], [4.438, 6.6, 23.155], [2.681, 7.898, 23.525], [9.68, 2.65, 23.536], [7.933, 7.855, 21.566], [1.131, 7.815, 19.415], [2.083, 9.12, 13.756], [9.689, 5.46, 23.578], [4.437, 5.129, 21.765], [6.271, 3.844, 19.877], [9.688, 7.9, 23.515], [4.472, 8.031, 19.543], [4.434, 2.601, 21.575], [2.686, 9.266, 22.051], [4.126, 1.404, 17.633], [2.929, 6.623, 19.304], [4.417, 4.163, 18.063], [2.814, 5.994, 16.435], [7.779, 7.934, 19.329], [9.689, 0.206, 23.576], [6.188, 5.454, 23.579], [9.722, 8.774, 19.883], [4.164, 8.715, 17.652], [7.886, 2.198, 19.361], [2.683, 0.203, 23.579], [5.898, 6.714, 19.077], [7.937, 5.132, 21.763], [0.94, 7.854, 21.562], [6.185, 2.646, 23.529], [9.686, 4.017, 22.059], [0.568, 6.167, 18.403], [0.98, 8.992, 17.845], [6.375, 0.305, 16.035], [0.916, 3.674, 17.8], [0.092, 7.634, 15.314], [5.869, 5.986, 16.396], [5.494, 5.913, 13.02], [1.656, 2.359, 14.553]]}, "structure_after_r2SCAN": {"cell_angstrom": [10.5, 10.5, 29.0], "elements": "O Si O O O Si Si Si Si O O Si O O Si O O Si O O O Si O O O O O Si Si Si O O O O O Si O Si O Si O O O Si Si O O O Si Si O O Si O Si O O O O O O Si O O Si O O O O O O Si Hf O O Hf O Hf O Hf O O Hf O Hf O O O O O Hf Hf Hf O O Hf O O O Hf O Hf O Hf O O O O Hf Hf Hf Hf O Hf O O O Hf O O O O O Hf O Hf O O O O Hf O O O O Hf O O O O O Hf O O Cs O Cs O Cs Cs", "tags": "000101101000011110101101111000110100010111000001100111101000011001010111222211211122221111112221221122221111221112222112212122111112211121222211111111", "positions_angstrom": [[9.705, 2.914, 5.495], [5.353, 4.503, 6.906], [2.316, 9.972, 6.02], [6.162, 3.656, 10.682], [0.91, 6.389, 7.836], [10.063, 7.025, 11.839], [4.842, 9.669, 11.884], [0.956, 6.766, 6.236], [1.82, 9.307, 12.139], [6.154, 0.969, 8.102], [7.594, 1.298, 5.933], [10.492, 2.656, 8.646], [0.578, 3.699, 7.55], [7.788, 8.811, 10.287], [4.789, 3.573, 9.832], [1.98, 6.334, 10.658], [4.494, 0.245, 13.098], [9.18, 1.547, 6.272], [5.237, 10.293, 10.439], [6.654, 5.392, 6.527], [10.222, 5.495, 12.336], [3.716, 9.979, 14.358], [1.204, 1.643, 9.023], [0.646, 0.061, 12.602], [6.263, 8.952, 12.368], [9.947, 0.363, 10.288], [8.404, 4.186, 11.514], [7.882, 5.614, 7.532], [3.874, 9.891, 6.557], [2.011, 6.292, 9.021], [8.741, 7.836, 12.536], [7.128, 6.244, 10.544], [5.508, 2.968, 6.389], [3.809, 4.23, 11.0], [10.183, 0.298, 5.922], [0.75, 9.684, 6.485], [4.953, 0.424, 5.854], [8.12, 7.318, 9.773], [9.308, 1.839, 7.87], [2.269, 4.648, 10.707], [1.837, 9.871, 10.527], [1.299, 3.821, 11.665], [0.666, 5.363, 5.413], [6.073, 1.426, 6.536], [3.725, 6.947, 6.719], [9.153, 5.271, 6.688], [5.13, 4.514, 8.527], [2.217, 4.616, 9.097], [10.047, 3.864, 11.535], [10.303, 4.247, 6.229], [4.221, 5.457, 6.261], [10.06, 3.534, 9.906], [0.861, 0.106, 9.472], [8.464, 10.493, 12.357], [7.412, 4.616, 10.353], [3.804, 10.355, 8.121], [9.871, 2.326, 12.283], [2.442, 7.147, 5.783], [4.506, 8.368, 6.482], [0.769, 9.697, 8.119], [0.193, 8.203, 6.02], [7.825, 9.061, 11.901], [3.529, 8.737, 11.818], [7.91, 7.113, 8.183], [4.909, 0.551, 9.07], [0.814, 7.982, 12.232], [7.689, 4.542, 8.753], [4.347, 2.053, 9.526], [3.37, 6.848, 8.315], [3.4, 10.96, 15.589], [9.661, 7.01, 10.241], [9.873, 0.74, 11.876], [1.504, 7.186, 22.993], [1.495, 3.184, 21.425], [1.504, 5.709, 21.609], [5.002, 1.932, 23.005], [1.456, 1.624, 17.61], [3.3, 11.09, 17.656], [3.253, 6.035, 23.425], [1.566, 2.874, 19.3], [4.747, 8.775, 14.766], [8.894, 9.491, 17.546], [6.751, 4.595, 21.899], [6.754, 0.784, 23.432], [1.5, 1.929, 23.005], [8.5, 10.962, 21.611], [6.706, 1.927, 19.338], [3.122, 4.365, 19.758], [3.248, 9.747, 19.737], [10.311, 1.73, 19.698], [6.892, 5.547, 17.881], [5.017, 2.986, 19.171], [8.502, 7.185, 22.996], [4.998, 8.433, 21.418], [1.502, 10.964, 21.604], [10.191, 5.324, 18.12], [3.25, 3.226, 23.379], [8.497, 3.185, 21.419], [8.937, 1.716, 17.573], [10.317, 10.945, 18.133], [6.754, 8.475, 23.373], [8.501, 1.934, 23.003], [5.003, 10.96, 21.616], [3.252, 4.594, 21.903], [10.245, 4.351, 19.755], [3.253, 1.829, 19.467], [8.514, 4.298, 17.56], [8.7, 6.676, 18.534], [6.751, 9.847, 21.901], [10.251, 9.85, 21.889], [5.109, 7.7, 16.352], [3.054, 5.609, 18.092], [6.747, 9.559, 19.795], [5.002, 7.18, 23.0], [3.245, 8.478, 23.37], [10.244, 3.23, 23.381], [8.497, 8.435, 21.41], [1.673, 8.436, 19.263], [2.314, 9.41, 13.793], [10.253, 6.04, 23.423], [5.001, 5.709, 21.61], [6.85, 4.455, 19.692], [10.252, 8.48, 23.36], [4.972, 8.656, 19.36], [4.998, 3.181, 21.42], [3.25, 9.846, 21.895], [4.71, 1.961, 17.469], [3.439, 7.226, 19.238], [4.958, 4.725, 17.932], [3.529, 6.612, 16.421], [8.373, 8.55, 19.139], [10.253, 0.786, 23.421], [6.752, 6.034, 23.424], [10.251, 9.394, 19.723], [4.628, 9.397, 17.511], [8.418, 2.808, 19.208], [3.247, 0.783, 23.424], [6.21, 7.429, 18.349], [8.501, 5.712, 21.608], [1.504, 8.434, 21.407], [6.749, 3.226, 23.374], [10.25, 4.597, 21.904], [1.073, 6.797, 18.275], [1.515, 9.605, 17.699], [6.836, 1.013, 15.698], [1.457, 4.309, 17.673], [0.153, 8.171, 15.262], [6.497, 6.313, 16.044], [5.307, 6.049, 12.975], [1.604, 2.54, 14.443]]}, "run_times": ["melt and quench of 2 cells with the learned potential PET-MAD, 64 runs (150 atoms): 2,106 to 4,467 s each on 4 vCPUs (AMD EPYC, Intel Xeon).", "r²SCAN relaxation, 127 runs (150 atoms): 109 to 1,030 s each on 16 vCPUs (AMD EPYC, Intel Xeon).", "HSE06 single point, 4 runs (150 atoms): 405 to 669 s each on 16 vCPUs (AMD EPYC, Intel Xeon)."]}